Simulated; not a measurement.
{"formula": "WB", "space_group": "Cmcm", "property": "core-level shift in X-ray photoemission", "of": {"line": "B 1s", "reference": "ZrB₂, in space group 191"}, "method": {"name": "r²SCAN without spin–orbit coupling, with a core electron lifted to the Fermi level on one atom in a supercell of 48 atoms, and the valence electrons relaxed (ΔSCF). Our own script subtracts the reference crystal's result", "program": "VASP 6.6.1", "known_error": "In our tests on 43 lines of metals it missed the measured shifts by 0.3 eV on average, and Pd's and Pt's in intermetallics were about 0.6 too high."}, "notes": ["A positive shift is a higher binding energy than the reference's. The initial-state part is from the level's depth in the ground state, and the screening part is positive where the hole is screened less well than in the reference. Satellites, vibrations and surfaces are left out.", "The level's depth is from the crystal's own cell, and the screening part from two runs of the supercell with the same settings, with the hole and without. There the hole's atom is a species of its own, and the others may have softer PAW files.", "The reference was calculated at its measured structure.", "The remaining notes are on the crystal's structure and ground state.", "A real form can lie above another if it is made at high pressure or temperature. DFT can also misrank two forms, as r²SCAN puts rutile above anatase, and hcp Co above bcc."], "structure": {"cell": {"a": 3.161, "b": 8.456, "c": 3.096}, "sites": [["W", "4c", 0, 0.1446, 0.25], ["B", "4c", 0, 0.4387, 0.25]], "relaxed_in": "r²SCAN", "starting_structure": "a calculated one from the Materials Project"}, "values": {"binding_energy_from_the_fermi_level_eV": 188.93, "binding_energy_shift_eV": 1.03, "initial_state_part_eV": 1.14, "screening_part_eV": -0.11, "counted_from": "the Fermi level", "reference_counted_from": "the Fermi level"}, "ground_state": {"method": "r²SCAN", "program": "our DFT code", "energy_above_hull_meV_per_atom": 15, "magnetic_order": "none"}, "notes_on_the_results": {"notes": ["The remaining notes are on the crystal's structure and ground state.", "The crystal lies 15 meV per atom above another structure of this formula, a measured one (COD 9008954) in space group I4_1/amd."]}, "run_times": {"this_property": ["VASP, r²SCAN ground state with its core levels, 2 runs: 29 s (3 atoms, 8,379 k-points) and 44 s (4 atoms, 4,992 k-points) on 16 vCPUs (AMD EPYC).", "VASP, r²SCAN ΔSCF core-level binding energy from a ground state and a core-hole run, 2 runs (48 k-points): 4.5 min (48 atoms) and 12 min (81 atoms) on 16 vCPUs (AMD EPYC).", "Together these used 4.8 vCPU-hours.", "Its runs, timed or not, include those on its reference."]}}